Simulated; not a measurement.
{"series": "Core levels after adsorption of SiH3(NEt2) on Ru(0001)", "what_changes": "how the surface is ended", "about": "These values are gathered from the members' own records, and the series may have further members that aren't given here. A pair of members is compared in the methods that have both. The methods disagree on it if two put it in opposite orders, each by more than any stated margin, and it's otherwise too close to tell if one is within that margin. Signs are counted likewise. A percentage is null where the mean size is within the margin. Agreement between methods doesn't show that they're right.", "quantities": [{"quantity": "Si 2p3/2 binding energy from the Fermi level, in eV", "methods_and_checks": ["Plane-wave PAW DFT in VASP 6.6.1, as the difference of total energies with and without a core hole, corrected on a surface for the hole's periodic images. Each functional takes the same structure, which r²SCAN+rVV10 in our DFT code relaxed, mostly from a learned potential's proposal. Each element's binding energies are tied to one measured line, so the functionals' agreement on their size shows little, and it's their changes between members that test them. The runs have a frozen core, and on our test molecules r²SCAN's 2p shifts of Al, Si, P and S were on average 6 to 7% larger than all-electron PySCF's, by up to 0.6 eV, and some metals' were off by as large a share or more. A small shift whose initial- and final-state parts nearly cancel can be off by a larger one. A member with unlike atoms of an element gives the sort that its note names. Unless the quantity names an element, that atom can be of another element from one member to the next, as the one that binds comes first. Outside metals each face has its own zero, its vacuum level, so a change of binding energy between faces includes that of their potentials, and spectra wouldn't show it as it stands. Members can differ in their site and coverage, and their own records have the known errors."], "members": [{"member": "Ru(0001), with a full layer of H in fcc hollows", "note": "2p3/2 of Si in SiH3(NEt2), bonded to 3 H and N, and to 3 Ru of the surface; its sort is unchecked against measurements", "r²SCAN": 100.38, "RPBE": 100.38, "PBEsol": 100.39}, {"member": "Ru(0001), with a quarter layer of O in hcp hollows (2×2)", "note": "2p3/2 of Si in SiH3(NEt2), bonded to 3 H and N, and to Ru of the surface; its sort is unchecked against measurements", "r²SCAN": 100.5, "RPBE": 100.52, "PBEsol": 100.44}], "agreement": {"margin": 0.1, "all methods": {"on_each_member's_sign": {"agree": 2, "disagree": 0}, "on_each_pair's_order": {"agree": 0, "disagree": 0, "too_close_to_tell": 1}}, "RPBE against r²SCAN": {"on_each_member's_sign": {"agree": 2, "disagree": 0}, "on_each_pair's_order": {"agree": 1, "disagree": 0}, "mean_difference": 0.01, "mean_absolute_difference_as_percent_of_the_mean_size": 0.0, "mean_absolute_difference_in_changes_between_members_as_percent_of_their_mean_size": 16.7}, "PBEsol against r²SCAN": {"on_each_member's_sign": {"agree": 2, "disagree": 0}, "on_each_pair's_order": {"agree": 0, "disagree": 0, "too_close_to_tell": 1}, "mean_difference": -0.025, "mean_absolute_difference_as_percent_of_the_mean_size": 0.0, "mean_absolute_difference_in_changes_between_members_as_percent_of_their_mean_size": 58.3}}}, {"quantity": "shift from free SiH3(NEt2)'s Si bonded to 3 H and N, in eV", "methods_and_checks": ["Plane-wave PAW DFT in VASP 6.6.1, as the difference of total energies with and without a core hole, corrected on a surface for the hole's periodic images. Each functional takes the same structure, which r²SCAN+rVV10 in our DFT code relaxed, mostly from a learned potential's proposal. Each element's binding energies are tied to one measured line, so the functionals' agreement on their size shows little, and it's their changes between members that test them. The runs have a frozen core, and on our test molecules r²SCAN's 2p shifts of Al, Si, P and S were on average 6 to 7% larger than all-electron PySCF's, by up to 0.6 eV, and some metals' were off by as large a share or more. A small shift whose initial- and final-state parts nearly cancel can be off by a larger one. A member with unlike atoms of an element gives the sort that its note names. Unless the quantity names an element, that atom can be of another element from one member to the next, as the one that binds comes first. Outside metals each face has its own zero, its vacuum level, so a change of binding energy between faces includes that of their potentials, and spectra wouldn't show it as it stands. Members can differ in their site and coverage, and their own records have the known errors."], "members": [{"member": "Ru(0001), with a full layer of H in fcc hollows", "note": "2p3/2 of Si in SiH3(NEt2), bonded to 3 H and N, and to 3 Ru of the surface; counted from free SiH3(NEt2)'s Si bonded to 3 H and N; its sort is unchecked against measurements", "r²SCAN": -1.16, "RPBE": -1.26, "PBEsol": -1.1}, {"member": "Ru(0001), with a quarter layer of O in hcp hollows (2×2)", "note": "2p3/2 of Si in SiH3(NEt2), bonded to 3 H and N, and to Ru of the surface; counted from free SiH3(NEt2)'s Si bonded to 3 H and N; its sort is unchecked against measurements", "r²SCAN": -0.83, "RPBE": -0.95, "PBEsol": -0.77}], "agreement": {"margin": 0.1, "all methods": {"on_each_member's_sign": {"agree": 2, "disagree": 0}, "on_each_pair's_order": {"agree": 1, "disagree": 0}}, "RPBE against r²SCAN": {"on_each_member's_sign": {"agree": 2, "disagree": 0}, "on_each_pair's_order": {"agree": 1, "disagree": 0}, "mean_difference": -0.11, "mean_absolute_difference_as_percent_of_the_mean_size": 11.1, "mean_absolute_difference_in_changes_between_members_as_percent_of_their_mean_size": 6.1}, "PBEsol against r²SCAN": {"on_each_member's_sign": {"agree": 2, "disagree": 0}, "on_each_pair's_order": {"agree": 1, "disagree": 0}, "mean_difference": 0.06, "mean_absolute_difference_as_percent_of_the_mean_size": 6.0, "mean_absolute_difference_in_changes_between_members_as_percent_of_their_mean_size": 0.0}}}, {"quantity": "N 1s binding energy from the Fermi level, in eV", "methods_and_checks": ["Plane-wave PAW DFT in VASP 6.6.1, as the difference of total energies with and without a core hole, corrected on a surface for the hole's periodic images. Each functional takes the same structure, which r²SCAN+rVV10 in our DFT code relaxed, mostly from a learned potential's proposal. Each element's binding energies are tied to one measured line, so the functionals' agreement on their size shows little, and it's their changes between members that test them. The runs have a frozen core, and on our test molecules r²SCAN's 2p shifts of Al, Si, P and S were on average 6 to 7% larger than all-electron PySCF's, by up to 0.6 eV, and some metals' were off by as large a share or more. A small shift whose initial- and final-state parts nearly cancel can be off by a larger one. A member with unlike atoms of an element gives the sort that its note names. Unless the quantity names an element, that atom can be of another element from one member to the next, as the one that binds comes first. Outside metals each face has its own zero, its vacuum level, so a change of binding energy between faces includes that of their potentials, and spectra wouldn't show it as it stands. Members can differ in their site and coverage, and their own records have the known errors."], "members": [{"member": "Ru(0001), with a full layer of H in fcc hollows", "note": "1s of N in SiH3(NEt2), bonded to 2 C and Si; its sort is unchecked against measurements", "r²SCAN": 398.15, "RPBE": 398.19, "PBEsol": 398.35}, {"member": "Ru(0001), with a quarter layer of O in hcp hollows (2×2)", "note": "1s of N in SiH3(NEt2), bonded to 2 C and Si; its own record has a doubt; its sort is unchecked against measurements. With a hole in every cell the work function is under 2 eV, so the species probably draws too many electrons.", "r²SCAN": 398.13, "RPBE": 398.21, "PBEsol": 398.26}], "agreement": {"margin": 0.1, "all methods": {"on_each_member's_sign": {"agree": 2, "disagree": 0}, "on_each_pair's_order": {"agree": 0, "disagree": 0, "too_close_to_tell": 1}}, "RPBE against r²SCAN": {"on_each_member's_sign": {"agree": 2, "disagree": 0}, "on_each_pair's_order": {"agree": 0, "disagree": 0, "too_close_to_tell": 1}, "mean_difference": 0.06, "mean_absolute_difference_as_percent_of_the_mean_size": 0.0, "mean_absolute_difference_in_changes_between_members_as_percent_of_their_mean_size": null}, "PBEsol against r²SCAN": {"on_each_member's_sign": {"agree": 2, "disagree": 0}, "on_each_pair's_order": {"agree": 0, "disagree": 0, "too_close_to_tell": 1}, "mean_difference": 0.165, "mean_absolute_difference_as_percent_of_the_mean_size": 0.0, "mean_absolute_difference_in_changes_between_members_as_percent_of_their_mean_size": null}}}, {"quantity": "shift from free SiH3(NEt2)'s N bonded to 2 C and Si, in eV", "methods_and_checks": ["Plane-wave PAW DFT in VASP 6.6.1, as the difference of total energies with and without a core hole, corrected on a surface for the hole's periodic images. Each functional takes the same structure, which r²SCAN+rVV10 in our DFT code relaxed, mostly from a learned potential's proposal. Each element's binding energies are tied to one measured line, so the functionals' agreement on their size shows little, and it's their changes between members that test them. The runs have a frozen core, and on our test molecules r²SCAN's 2p shifts of Al, Si, P and S were on average 6 to 7% larger than all-electron PySCF's, by up to 0.6 eV, and some metals' were off by as large a share or more. A small shift whose initial- and final-state parts nearly cancel can be off by a larger one. A member with unlike atoms of an element gives the sort that its note names. Unless the quantity names an element, that atom can be of another element from one member to the next, as the one that binds comes first. Outside metals each face has its own zero, its vacuum level, so a change of binding energy between faces includes that of their potentials, and spectra wouldn't show it as it stands. Members can differ in their site and coverage, and their own records have the known errors."], "members": [{"member": "Ru(0001), with a full layer of H in fcc hollows", "note": "1s of N in SiH3(NEt2), bonded to 2 C and Si; counted from free SiH3(NEt2)'s N bonded to 2 C and Si; its sort is unchecked against measurements", "r²SCAN": -0.81, "RPBE": -0.89, "PBEsol": -0.76}, {"member": "Ru(0001), with a quarter layer of O in hcp hollows (2×2)", "note": "1s of N in SiH3(NEt2), bonded to 2 C and Si; counted from free SiH3(NEt2)'s N bonded to 2 C and Si; its own record has a doubt; its sort is unchecked against measurements. With a hole in every cell the work function is under 2 eV, so the species probably draws too many electrons.", "r²SCAN": -0.61, "RPBE": -0.69, "PBEsol": -0.57}], "agreement": {"margin": 0.1, "all methods": {"on_each_member's_sign": {"agree": 2, "disagree": 0}, "on_each_pair's_order": {"agree": 1, "disagree": 0}}, "RPBE against r²SCAN": {"on_each_member's_sign": {"agree": 2, "disagree": 0}, "on_each_pair's_order": {"agree": 1, "disagree": 0}, "mean_difference": -0.08, "mean_absolute_difference_as_percent_of_the_mean_size": 11.3, "mean_absolute_difference_in_changes_between_members_as_percent_of_their_mean_size": 0.0}, "PBEsol against r²SCAN": {"on_each_member's_sign": {"agree": 2, "disagree": 0}, "on_each_pair's_order": {"agree": 1, "disagree": 0}, "mean_difference": 0.045, "mean_absolute_difference_as_percent_of_the_mean_size": 6.3, "mean_absolute_difference_in_changes_between_members_as_percent_of_their_mean_size": 5.0}}}, {"quantity": "C 1s binding energy from the Fermi level, in eV", "methods_and_checks": ["Plane-wave PAW DFT in VASP 6.6.1, as the difference of total energies with and without a core hole, corrected on a surface for the hole's periodic images. Each functional takes the same structure, which r²SCAN+rVV10 in our DFT code relaxed, mostly from a learned potential's proposal. Each element's binding energies are tied to one measured line, so the functionals' agreement on their size shows little, and it's their changes between members that test them. The runs have a frozen core, and on our test molecules r²SCAN's 2p shifts of Al, Si, P and S were on average 6 to 7% larger than all-electron PySCF's, by up to 0.6 eV, and some metals' were off by as large a share or more. A small shift whose initial- and final-state parts nearly cancel can be off by a larger one. A member with unlike atoms of an element gives the sort that its note names. Unless the quantity names an element, that atom can be of another element from one member to the next, as the one that binds comes first. Outside metals each face has its own zero, its vacuum level, so a change of binding energy between faces includes that of their potentials, and spectra wouldn't show it as it stands. Members can differ in their site and coverage, and their own records have the known errors."], "members": [{"member": "Ru(0001), with a full layer of H in fcc hollows", "note": "1s of C in SiH3(NEt2), bonded to 2 H, N and C; its sort is unchecked against measurements", "r²SCAN": 285.56, "RPBE": 285.56, "PBEsol": 285.57}, {"member": "Ru(0001), with a quarter layer of O in hcp hollows (2×2)", "note": "1s of C in SiH3(NEt2), bonded to 2 H, N and C; its own record has a doubt; its sort is unchecked against measurements. With a hole in every cell the work function is under 2 eV, so the species probably draws too many electrons.", "r²SCAN": 285.63, "RPBE": 285.72, "PBEsol": 285.6}], "agreement": {"margin": 0.1, "all methods": {"on_each_member's_sign": {"agree": 2, "disagree": 0}, "on_each_pair's_order": {"agree": 0, "disagree": 0, "too_close_to_tell": 1}}, "RPBE against r²SCAN": {"on_each_member's_sign": {"agree": 2, "disagree": 0}, "on_each_pair's_order": {"agree": 0, "disagree": 0, "too_close_to_tell": 1}, "mean_difference": 0.045, "mean_absolute_difference_as_percent_of_the_mean_size": 0.0, "mean_absolute_difference_in_changes_between_members_as_percent_of_their_mean_size": null}, "PBEsol against r²SCAN": {"on_each_member's_sign": {"agree": 2, "disagree": 0}, "on_each_pair's_order": {"agree": 0, "disagree": 0, "too_close_to_tell": 1}, "mean_difference": -0.01, "mean_absolute_difference_as_percent_of_the_mean_size": 0.0, "mean_absolute_difference_in_changes_between_members_as_percent_of_their_mean_size": null}}}, {"quantity": "shift from free SiH3(NEt2)'s C bonded to 2 H, N and C, in eV", "methods_and_checks": ["Plane-wave PAW DFT in VASP 6.6.1, as the difference of total energies with and without a core hole, corrected on a surface for the hole's periodic images. Each functional takes the same structure, which r²SCAN+rVV10 in our DFT code relaxed, mostly from a learned potential's proposal. Each element's binding energies are tied to one measured line, so the functionals' agreement on their size shows little, and it's their changes between members that test them. The runs have a frozen core, and on our test molecules r²SCAN's 2p shifts of Al, Si, P and S were on average 6 to 7% larger than all-electron PySCF's, by up to 0.6 eV, and some metals' were off by as large a share or more. A small shift whose initial- and final-state parts nearly cancel can be off by a larger one. A member with unlike atoms of an element gives the sort that its note names. Unless the quantity names an element, that atom can be of another element from one member to the next, as the one that binds comes first. Outside metals each face has its own zero, its vacuum level, so a change of binding energy between faces includes that of their potentials, and spectra wouldn't show it as it stands. Members can differ in their site and coverage, and their own records have the known errors."], "members": [{"member": "Ru(0001), with a full layer of H in fcc hollows", "note": "1s of C in SiH3(NEt2), bonded to 2 H, N and C; counted from free SiH3(NEt2)'s C bonded to 2 H, N and C; its sort is unchecked against measurements", "r²SCAN": -0.83, "RPBE": -0.92, "PBEsol": -0.82}, {"member": "Ru(0001), with a quarter layer of O in hcp hollows (2×2)", "note": "1s of C in SiH3(NEt2), bonded to 2 H, N and C; counted from free SiH3(NEt2)'s C bonded to 2 H, N and C; its own record has a doubt; its sort is unchecked against measurements. With a hole in every cell the work function is under 2 eV, so the species probably draws too many electrons.", "r²SCAN": -0.55, "RPBE": -0.58, "PBEsol": -0.51}], "agreement": {"margin": 0.1, "all methods": {"on_each_member's_sign": {"agree": 2, "disagree": 0}, "on_each_pair's_order": {"agree": 1, "disagree": 0}}, "RPBE against r²SCAN": {"on_each_member's_sign": {"agree": 2, "disagree": 0}, "on_each_pair's_order": {"agree": 1, "disagree": 0}, "mean_difference": -0.06, "mean_absolute_difference_as_percent_of_the_mean_size": 8.7, "mean_absolute_difference_in_changes_between_members_as_percent_of_their_mean_size": 21.4}, "PBEsol against r²SCAN": {"on_each_member's_sign": {"agree": 2, "disagree": 0}, "on_each_pair's_order": {"agree": 1, "disagree": 0}, "mean_difference": 0.025, "mean_absolute_difference_as_percent_of_the_mean_size": 3.6, "mean_absolute_difference_in_changes_between_members_as_percent_of_their_mean_size": 10.7}}}, {"quantity": "shift from free SiH3(NEt2)'s C bonded to 3 H and C, in eV", "methods_and_checks": ["Plane-wave PAW DFT in VASP 6.6.1, as the difference of total energies with and without a core hole, corrected on a surface for the hole's periodic images. Each functional takes the same structure, which r²SCAN+rVV10 in our DFT code relaxed, mostly from a learned potential's proposal. Each element's binding energies are tied to one measured line, so the functionals' agreement on their size shows little, and it's their changes between members that test them. The runs have a frozen core, and on our test molecules r²SCAN's 2p shifts of Al, Si, P and S were on average 6 to 7% larger than all-electron PySCF's, by up to 0.6 eV, and some metals' were off by as large a share or more. A small shift whose initial- and final-state parts nearly cancel can be off by a larger one. A member with unlike atoms of an element gives the sort that its note names. Unless the quantity names an element, that atom can be of another element from one member to the next, as the one that binds comes first. Outside metals each face has its own zero, its vacuum level, so a change of binding energy between faces includes that of their potentials, and spectra wouldn't show it as it stands. Members can differ in their site and coverage, and their own records have the known errors."], "members": [{"member": "Ru(0001), with a full layer of H in fcc hollows", "note": "1s of C in SiH3(NEt2), bonded to 3 H and C; counted from free SiH3(NEt2)'s C bonded to 3 H and C; its own record has a doubt; its sort is unchecked against measurements. With a hole in every cell the work function is under 2 eV, so the species probably draws too many electrons.", "r²SCAN": -0.66, "RPBE": -0.74, "PBEsol": -0.67}, {"member": "Ru(0001), with a quarter layer of O in hcp hollows (2×2)", "note": "1s of C in SiH3(NEt2), bonded to 3 H and C; counted from free SiH3(NEt2)'s C bonded to 3 H and C; its own record has a doubt; its sort is unchecked against measurements. With a hole in every cell the work function is under 2 eV, so the species probably draws too many electrons.", "r²SCAN": -0.88, "RPBE": -0.93, "PBEsol": -0.85}], "agreement": {"margin": 0.1, "all methods": {"on_each_member's_sign": {"agree": 2, "disagree": 0}, "on_each_pair's_order": {"agree": 1, "disagree": 0}}, "RPBE against r²SCAN": {"on_each_member's_sign": {"agree": 2, "disagree": 0}, "on_each_pair's_order": {"agree": 1, "disagree": 0}, "mean_difference": -0.065, "mean_absolute_difference_as_percent_of_the_mean_size": 8.4, "mean_absolute_difference_in_changes_between_members_as_percent_of_their_mean_size": 13.6}, "PBEsol against r²SCAN": {"on_each_member's_sign": {"agree": 2, "disagree": 0}, "on_each_pair's_order": {"agree": 1, "disagree": 0}, "mean_difference": 0.01, "mean_absolute_difference_as_percent_of_the_mean_size": 2.6, "mean_absolute_difference_in_changes_between_members_as_percent_of_their_mean_size": 18.2}}}, {"quantity": "shift from the substrate's own line, of a surface atom that the species has changed, in eV", "methods_and_checks": ["Plane-wave PAW DFT in VASP 6.6.1, as the difference of total energies with and without a core hole, corrected on a surface for the hole's periodic images. Each functional takes the same structure, which r²SCAN+rVV10 in our DFT code relaxed, mostly from a learned potential's proposal. Each element's binding energies are tied to one measured line, so the functionals' agreement on their size shows little, and it's their changes between members that test them. The runs have a frozen core, and on our test molecules r²SCAN's 2p shifts of Al, Si, P and S were on average 6 to 7% larger than all-electron PySCF's, by up to 0.6 eV, and some metals' were off by as large a share or more. A small shift whose initial- and final-state parts nearly cancel can be off by a larger one. A member with unlike atoms of an element gives the sort that its note names. Unless the quantity names an element, that atom can be of another element from one member to the next, as the one that binds comes first. Outside metals each face has its own zero, its vacuum level, so a change of binding energy between faces includes that of their potentials, and spectra wouldn't show it as it stands. Members can differ in their site and coverage, and their own records have the known errors."], "members": [{"member": "Ru(0001), with a full layer of H in fcc hollows", "note": "3d5/2 of surface Ru bonded to 4 H and 9 Ru, and to Si of the species; its sort is unchecked against measurements", "r²SCAN": -0.01, "RPBE": -0.02, "PBEsol": -0.07}, {"member": "Ru(0001), with a quarter layer of O in hcp hollows (2×2)", "note": "3d5/2 of surface Ru bonded to H and 9 Ru, and to Si of the species; its sort is unchecked against measurements", "r²SCAN": -0.4, "RPBE": -0.37, "PBEsol": -0.37}], "agreement": {"margin": 0.1, "all methods": {"on_each_member's_sign": {"agree": 1, "disagree": 0, "too_close_to_tell": 1}, "on_each_pair's_order": {"agree": 1, "disagree": 0}}, "RPBE against r²SCAN": {"on_each_member's_sign": {"agree": 1, "disagree": 0, "too_close_to_tell": 1}, "on_each_pair's_order": {"agree": 1, "disagree": 0}, "mean_difference": 0.01, "mean_absolute_difference_as_percent_of_the_mean_size": 9.8, "mean_absolute_difference_in_changes_between_members_as_percent_of_their_mean_size": 10.3}, "PBEsol against r²SCAN": {"on_each_member's_sign": {"agree": 1, "disagree": 0, "too_close_to_tell": 1}, "on_each_pair's_order": {"agree": 1, "disagree": 0}, "mean_difference": -0.015, "mean_absolute_difference_as_percent_of_the_mean_size": 22.0, "mean_absolute_difference_in_changes_between_members_as_percent_of_their_mean_size": 23.1}}}]}